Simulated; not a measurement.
{"material": "amorphous SiO₂/largely crystalline HfO₂ with an oxide layer of P", "family": "dipole layers between amorphous silica and largely crystalline hafnia", "design": {"dopant": "P", "codopant": null, "share": 50}, "added_cations_1e14_per_cm2": {"P": 7.26}, "method": "Learned potentials made this structure. NEP89 quenched the two films, and PET-MAD relaxed them, and then, with every mass set to 25 u, melted the middle of the stack at 5000 K, held it at 3200 K for 4.5 ps, cooled it to 1400 K in 9 ps and then to 100 K, and relaxed it. r²SCAN at 500 eV (PAW, Γ point, dipole correction) then relaxed it for up to 12 steps, towards 0.12 eV/Å. Atoms tagged 0 stayed where the potentials put them, and those tagged 2 moved as one body. The undoped stacks' and crystalline oxides' values were calculated beforehand in the DFT code, with the same PAW files. A threshold shift is the vacuum step of a blank, which is the same stack with a layer of HfO₂, less this stack's. In trials with P alone, no chain of bonds joined the silica to the hafnia in 3 of 16 cells. The shift of such a cell is that of two separate faces with the oxide between them, and not of a bonded gate stack.", "check_against_measurements": "This method missed its check: for six elements, differences between mean shifts were 0.32 V off, where 0.25 was allowed and predicting no change gives 0.44. That supports a large change's direction, and not its size. The other quantities are unchecked. No measured shift was compared for P.", "limits": "There is no silicon channel, gate metal or fixed charge, and the layer was put at the interface by hand. The potentials have no explicit long-range electrostatics. PET-MAD's energies favour large dipoles more than r²SCAN's do, so it probably exaggerates differences between layers. The slab's free faces can set its gap. The melt's height is fixed by an assumed volume for each oxide, which the added thickness mostly repeats.", "note": "This is one small glass. Its step scatters from glass to glass by 0.6 to 1.2 V, depending on the layer, so only the mean of many is a prediction. A state's shares are as the DFT code divides it among the atoms, and another division would give other shares.", "zero_of_the_shifts": "The blank only adds HfO₂ to HfO₂, which should shift nothing, yet its vacuum step lies 0.26 ± 0.05 V from that of the stack with no layer, for an unknown cause. So the zero of these shifts is unsure by about that much, and those from the blank were mostly more negative than the measured ones.", "threshold_shift_of_all_cells_V": {"mean": -0.386, "standard_error": 0.126, "cells": 123, "mean_from_the_stack_with_no_layer": -0.117}, "r2SCAN": {"vacuum_step_hafnia_less_silica_eV": -2.061, "slab_gap_eV": 3.253, "highest_filled_state_shares": {"Si": 0.0, "O": 0.95, "Hf": 0.01, "P": 0.04}, "lowest_empty_state_shares": {"Si": 0.0, "O": 0.4, "Hf": 0.59, "P": 0.01}, "threshold_shift_V": 0.668, "largest_force_left_eV_per_angstrom": 0.213, "dopants": {"P": {"effective_coordination_number": 3.87, "oxygen_bond_angstrom": 1.54, "share_of_its_oxygens_on_Si": 0.0, "share_of_its_oxygens_on_Hf": 0.86}}, "Si_O_Si_bridges": 48, "oxygens_on_one_Si": 0, "O_O_bonds": 0}, "structure_from_the_learned_potentials": {"cell_angstrom": [10.5, 10.5, 30.0], "elements": "Si O O O O O O O O O Si Si O Si O O O O O Si O O Si Si Si O O Si O O O O O Si Si Si Si O O O Si O Si O O Si O Si O O O O O O O Si Si O O Si O Si Si O O Si O O O O O Si Hf Hf O Hf Hf O O O Hf O Hf O O O O O O O O O O O Hf Hf O O O O O O O O O O O Hf O O O Hf O Hf Hf O Hf O O Hf O Hf Hf O O Hf O O Hf O O Hf Hf O Hf O O O Hf O Hf O O Hf O O O O P O O O O O O P O O P O P O O O P O P O P O O P", "tags": "0100100000001111101000011001101000111101010101101010101100100110000111101112121222122222222111221122211212211212121112121222111221112121111212211111111111111111111111111111", "positions_angstrom": [[1.001, 0.464, 6.044], [0.79, 9.302, 9.789], [0.733, 9.462, 5.417], [10.414, 1.648, 5.703], [2.742, 8.964, 11.644], [9.079, 9.995, 8.381], [3.467, 5.588, 7.256], [7.79, 6.24, 5.056], [2.524, 7.428, 5.431], [0.857, 7.606, 7.369], [3.625, 1.691, 6.508], [9.263, 5.832, 5.639], [9.198, 1.955, 12.177], [4.191, 9.585, 11.389], [6.295, 1.944, 12.062], [7.562, 4.133, 11.903], [7.293, 6.674, 11.402], [1.061, 4.887, 7.606], [0.622, 0.046, 12.044], [0.24, 6.236, 7.999], [2.949, 3.075, 6.994], [9.174, 3.035, 7.736], [0.988, 7.881, 5.766], [8.13, 5.347, 11.037], [2.36, 3.766, 11.042], [4.939, 6.402, 5.108], [7.831, 2.153, 5.678], [0.106, 1.475, 11.412], [0.325, 6.409, 9.575], [4.55, 7.909, 7.188], [4.871, 1.872, 9.878], [6.599, 3.22, 7.736], [0.977, 0.293, 7.65], [2.572, 4.368, 7.869], [7.723, 2.562, 11.615], [0.047, 10.432, 8.901], [0.522, 6.227, 11.168], [7.429, 9.03, 10.237], [10.41, 6.859, 5.046], [5.359, 8.529, 11.822], [3.802, 6.824, 6.223], [7.835, 2.371, 9.985], [9.294, 2.764, 6.112], [8.073, 4.859, 9.463], [5.089, 1.95, 5.84], [6.416, 7.863, 10.78], [2.68, 3.966, 9.446], [7.906, 3.385, 8.713], [1.223, 2.656, 11.462], [3.947, 0.714, 7.741], [4.176, 0.557, 12.082], [9.305, 6.053, 7.263], [10.344, 1.227, 9.844], [6.349, 5.993, 7.218], [1.77, 5.229, 11.51], [4.772, 1.96, 11.498], [7.565, 9.588, 8.712], [6.233, 4.165, 5.281], [0.598, 7.703, 11.843], [6.339, 5.727, 5.611], [6.504, 0.295, 8.486], [4.972, 0.557, 8.948], [1.169, 9.15, 11.361], [2.498, 0.951, 5.596], [7.126, 8.416, 7.693], [6.422, 2.822, 6.149], [9.533, 4.225, 5.386], [9.62, 5.584, 11.632], [5.647, 7.199, 9.506], [3.749, 3.223, 11.756], [4.445, 9.789, 9.798], [5.906, 7.376, 7.923], [1.522, 3.41, 20.63], [9.005, 6.316, 20.945], [6.962, 9.732, 18.627], [8.796, 6.997, 24.525], [5.248, 6.84, 21.168], [1.792, 8.251, 22.941], [7.341, 2.081, 18.829], [1.796, 0.276, 23.135], [3.545, 9.663, 23.424], [5.295, 8.251, 22.943], [8.305, 1.758, 20.547], [0.048, 5.847, 24.948], [3.545, 3.04, 24.896], [8.795, 5.524, 23.139], [0.045, 8.287, 24.897], [5.294, 3.0, 22.939], [7.041, 3.039, 24.895], [7.045, 8.289, 24.9], [3.546, 0.6, 24.949], [3.299, 6.785, 21.294], [7.347, 10.349, 21.082], [4.476, 0.952, 18.094], [3.546, 4.412, 23.424], [0.045, 9.662, 23.427], [5.979, 3.758, 15.981], [2.061, 9.492, 19.285], [0.046, 3.039, 24.894], [7.044, 0.6, 24.954], [1.796, 3.002, 22.939], [0.353, 7.003, 20.042], [6.617, 3.279, 21.061], [3.546, 5.849, 24.952], [2.251, 1.643, 20.335], [8.794, 8.251, 22.943], [5.297, 0.276, 23.135], [1.862, 8.139, 20.862], [8.224, 8.132, 20.16], [5.294, 5.526, 23.136], [1.259, 1.179, 17.942], [7.045, 9.662, 23.429], [6.778, 1.112, 16.417], [1.797, 6.996, 24.523], [3.992, 10.117, 19.435], [0.527, 3.547, 18.357], [5.746, 2.334, 17.559], [8.794, 0.275, 23.14], [9.135, 9.387, 16.592], [5.296, 1.747, 24.523], [3.94, 3.787, 21.232], [8.795, 1.747, 24.524], [5.295, 6.997, 24.525], [7.044, 5.85, 24.949], [3.462, 9.534, 21.349], [8.197, 0.41, 17.511], [5.737, 8.633, 20.327], [0.046, 0.6, 24.95], [1.796, 1.749, 24.522], [8.941, 5.378, 19.299], [10.275, 2.195, 20.699], [0.152, 5.719, 18.374], [7.044, 4.413, 23.424], [0.348, 9.571, 21.322], [0.046, 4.412, 23.424], [1.268, 7.309, 17.463], [0.063, 4.702, 21.368], [9.238, 0.42, 19.329], [9.5, 6.023, 14.856], [1.798, 5.527, 23.133], [0.72, 0.435, 19.869], [3.541, 8.29, 24.894], [8.794, 3.001, 22.941], [9.585, 2.578, 14.849], [8.5, 3.772, 16.178], [7.054, 5.994, 21.46], [0.972, 2.835, 15.944], [4.926, 1.463, 20.731], [3.836, 5.116, 18.63], [7.621, 2.874, 14.197], [4.31, 3.753, 18.206], [7.488, 5.413, 14.649], [3.094, 7.959, 15.92], [3.67, 6.065, 17.379], [5.553, 7.452, 16.298], [5.162, 2.809, 21.293], [4.136, 8.435, 18.2], [9.387, 8.174, 14.429], [9.856, 9.381, 15.234], [1.096, 6.668, 14.993], [1.546, 7.669, 16.02], [10.127, 4.29, 14.114], [9.647, 6.056, 16.754], [9.617, 1.804, 16.972], [7.17, 9.19, 20.026], [2.412, 4.989, 19.271], [7.284, 4.001, 15.234], [4.922, 5.782, 19.472], [4.272, 7.54, 16.971], [0.916, 9.086, 15.629], [9.804, 0.274, 14.626], [0.552, 2.351, 17.32]]}, "structure_after_r2SCAN": {"cell_angstrom": [10.5, 10.5, 30.0], "elements": "Si O O O O O O O O O Si Si O Si O O O O O Si O O Si Si Si O O Si O O O O O Si Si Si Si O O O Si O Si O O Si O Si O O O O O O O Si Si O O Si O Si Si O O Si O O O O O Si Hf Hf O Hf Hf O O O Hf O Hf O O O O O O O O O O O Hf Hf O O O O O O O O O O O Hf O O O Hf O Hf Hf O Hf O O Hf O Hf Hf O O Hf O O Hf O O Hf Hf O Hf O O O Hf O Hf O O Hf O O O O P O O O O O O P O O P O P O O O P O P O P O O P", "tags": "0100100000001111101000011001101000111101010101101010101100100110000111101112121222122222222111221122211212211212121112121222111221112121111212211111111111111111111111111111", "positions_angstrom": [[1.001, 0.464, 6.044], [0.794, 9.288, 9.779], [0.733, 9.462, 5.417], [10.414, 1.648, 5.703], [2.754, 8.937, 11.614], [9.079, 9.995, 8.381], [3.467, 5.588, 7.256], [7.79, 6.24, 5.056], [2.524, 7.428, 5.431], [0.857, 7.606, 7.369], [3.625, 1.691, 6.508], [9.263, 5.832, 5.639], [9.175, 1.825, 12.13], [4.206, 9.566, 11.383], [6.277, 1.932, 12.02], [7.627, 4.074, 11.959], [7.295, 6.635, 11.414], [1.061, 4.887, 7.606], [0.652, 0.042, 12.034], [0.24, 6.236, 7.999], [2.949, 3.075, 6.994], [9.174, 3.035, 7.736], [0.988, 7.881, 5.766], [8.15, 5.307, 11.079], [2.353, 3.765, 11.036], [4.939, 6.402, 5.108], [7.831, 2.153, 5.678], [0.114, 1.458, 11.389], [0.272, 6.391, 9.586], [4.55, 7.909, 7.188], [4.838, 1.864, 9.868], [6.599, 3.22, 7.736], [0.977, 0.293, 7.65], [2.572, 4.368, 7.869], [7.731, 2.506, 11.606], [0.05, 10.418, 8.894], [0.512, 6.222, 11.175], [7.441, 9.007, 10.232], [10.41, 6.859, 5.046], [5.375, 8.512, 11.822], [3.802, 6.824, 6.223], [7.829, 2.36, 9.973], [9.294, 2.764, 6.112], [8.09, 4.839, 9.5], [5.089, 1.95, 5.84], [6.432, 7.838, 10.78], [2.689, 3.976, 9.446], [7.906, 3.385, 8.713], [1.205, 2.66, 11.425], [3.947, 0.714, 7.741], [4.172, 0.539, 12.073], [9.305, 6.053, 7.263], [10.362, 1.219, 9.822], [6.349, 5.993, 7.218], [1.766, 5.227, 11.51], [4.75, 1.949, 11.486], [7.565, 9.588, 8.712], [6.233, 4.165, 5.281], [0.595, 7.702, 11.838], [6.339, 5.727, 5.611], [6.504, 0.295, 8.486], [4.97, 0.549, 8.946], [1.181, 9.139, 11.347], [2.498, 0.951, 5.596], [7.126, 8.416, 7.693], [6.422, 2.822, 6.149], [9.533, 4.225, 5.386], [9.639, 5.551, 11.707], [5.658, 7.182, 9.506], [3.732, 3.213, 11.756], [4.462, 9.774, 9.794], [5.906, 7.376, 7.923], [1.294, 2.688, 20.738], [8.877, 5.676, 21.084], [6.84, 9.021, 18.785], [8.649, 6.316, 24.709], [5.121, 6.148, 21.354], [1.645, 7.57, 23.125], [7.12, 1.452, 18.914], [1.648, -0.404, 23.319], [3.398, 8.982, 23.608], [5.147, 7.57, 23.127], [8.084, 1.102, 20.622], [-0.099, 5.166, 25.132], [3.397, 2.36, 25.08], [8.648, 4.844, 23.323], [-0.102, 7.606, 25.081], [5.146, 2.32, 23.123], [6.894, 2.358, 25.079], [6.897, 7.609, 25.084], [3.399, -0.081, 25.133], [3.166, 6.134, 21.486], [7.219, 9.725, 21.209], [4.335, 0.5, 18.271], [3.398, 3.731, 23.608], [-0.102, 8.981, 23.611], [5.813, 3.22, 15.947], [1.785, 8.842, 19.473], [-0.102, 2.358, 25.078], [6.897, -0.081, 25.138], [1.648, 2.321, 23.123], [0.252, 6.335, 20.252], [6.448, 2.574, 21.222], [3.398, 5.169, 25.136], [2.108, 0.874, 20.415], [8.647, 7.571, 23.127], [5.15, -0.405, 23.319], [1.758, 7.482, 21.041], [8.21, 7.524, 20.322], [5.147, 4.845, 23.32], [1.063, 0.472, 18.105], [6.897, 8.981, 23.613], [6.569, 0.501, 16.477], [1.649, 6.316, 24.707], [3.555, 9.865, 19.686], [0.363, 2.831, 18.595], [5.594, 1.808, 17.567], [8.647, -0.406, 23.324], [8.913, 8.825, 16.612], [5.148, 1.066, 24.707], [3.785, 3.108, 21.4], [8.648, 1.067, 24.708], [5.147, 6.316, 24.709], [6.896, 5.17, 25.133], [3.327, 8.898, 21.512], [7.932, -0.244, 17.605], [5.746, 7.868, 20.596], [-0.102, -0.081, 25.134], [1.649, 1.068, 24.706], [8.856, 4.765, 19.421], [10.098, 1.479, 20.888], [0.084, 5.09, 18.524], [6.896, 3.732, 23.608], [0.17, 8.901, 21.526], [-0.101, 3.732, 23.608], [1.013, 6.824, 17.66], [-0.047, 3.997, 21.524], [9.017, -0.219, 19.419], [9.524, 5.455, 14.952], [1.65, 4.846, 23.316], [0.429, -0.298, 20.033], [3.394, 7.61, 25.078], [8.647, 2.32, 23.124], [9.449, 1.992, 15.022], [8.266, 3.054, 16.352], [6.939, 5.285, 21.616], [0.814, 2.209, 16.17], [4.736, 0.779, 20.973], [3.668, 4.553, 18.76], [7.568, 2.421, 14.214], [4.137, 3.256, 18.165], [7.499, 4.892, 14.86], [2.936, 7.592, 16.268], [3.459, 5.668, 17.67], [5.386, 7.042, 16.655], [4.995, 2.143, 21.487], [3.965, 8.025, 18.56], [9.357, 7.618, 14.495], [9.729, 8.843, 15.312], [1.072, 6.21, 15.187], [1.41, 7.218, 16.253], [10.078, 3.696, 14.297], [9.665, 5.25, 16.831], [9.436, 1.13, 17.127], [7.072, 8.509, 20.19], [2.239, 4.344, 19.39], [7.176, 3.457, 15.317], [4.769, 5.083, 19.671], [4.106, 7.154, 17.327], [0.76, 8.614, 15.823], [9.684, -0.267, 14.689], [0.365, 1.662, 17.506]]}, "run_times": ["melt and quench of 2 cells with the learned potential PET-MAD, 64 runs (172 atoms): 2,562 to 6,478 s each on 4 vCPUs (AMD EPYC, Intel Xeon).", "r²SCAN relaxation, 127 runs (172 atoms): 106 to 929 s each on 16 vCPUs (AMD EPYC, Intel Xeon).", "HSE06 single point, 4 runs (172 atoms): 365 to 768 s each on 16 vCPUs (AMD EPYC, Intel Xeon)."]}